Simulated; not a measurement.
{"formula": "Na5Er4Si4O16F", "space_group": "I-4", "property": "piezoelectric response", "method": {"name": "r²SCAN, from the Berry phases and stresses of strained cells, the Born charges and the vibrations at Γ, at 0 K", "program": "our DFT code", "known_error": "In our tests of r²SCAN on three crystals like wurtzite, d₃₃ was 2 to 20% from the measured one, and a soft crystal's coefficients, or those whose electrons' and atoms' parts largely cancel, can be much further off; none of those tests used our PAW files with 4f in the core."}, "notes": ["The coefficients are the independent ones of one domain, in Voigt's notation, with x along a and y in the plane of a and b. e is for a held strain, and d for a free crystal.", "The remaining notes are on the crystal's structure and ground state.", "Er is calculated as trivalent, with its 4f electrons held in the core, so their moment and levels are left out. Its PAW file is pslibrary's, regenerated with an added f projector that was set by agreement with VASP.", "The gap in r²SCAN is usually too narrow, but the 4f levels that are left out, above all Pr's and Tb's, can really lie inside a wide gap, and make the real one narrower still."], "structure": {"cell": {"a": 11.447, "c": 5.369}, "sites": [["Na", "2a", 0, 0, 0], ["Na", "8g", 0.0893, 0.3948, 0.4906], ["Er", "8g", 0.1151, 0.8185, 0.4755], ["Si", "8g", 0.1043, 0.2469, 0.9885], ["O", "8g", 0.0331, 0.2057, 0.7409], ["O", "8g", 0.0489, 0.1852, 0.2339], ["O", "8g", 0.1107, 0.3882, 0.0163], ["O", "8g", 0.2038, 0.7623, 0.071], ["F", "2b", 0, 0, 0.5]], "relaxed_in": "r²SCAN", "starting_structure": "a calculated one from the Materials Project"}, "values": {"largest_longitudinal_e_C_per_m2": 0.16, "largest_longitudinal_d_pC_per_N": 1.6, "largest_shear_d_pC_per_N": 7.0, "size_of_hydrostatic_d_pC_per_N": 0.0, "largest_longitudinal_g_mV_m_per_N": 16.4, "largest_thickness_coupling_k2_percent": 0.1, "largest_shear_thickness_coupling_k2_percent": 0.6, "largest_clamped_film_e31f_C_per_m2": 0.36, "largest_harvesting_figure_GPa": 1.1, "e_C_per_m2": {"e14": -0.07, "e15": -0.01, "e31": -0.33, "e36": -0.08}, "d_pC_per_N": {"d14": -1.1, "d15": -0.2, "d31": -3.3, "d36": -2.6}, "elastic_constants_GPa": {"C11": 196, "C12": 89.3, "C13": 76.8, "C33": 235, "C44": 57.7, "C66": 53.3, "C16": -8.6}}, "ground_state": {"method": "r²SCAN", "program": "our DFT code", "energy_above_hull_meV_per_atom": 3, "magnetic_order_without_4f_moments": "none"}, "notes_on_the_results": {"notes": ["The longitudinal e is largest in size along (x, y, z) = (−0.22, 0.79, 0.58), at +0.16 C/m². Of that, −0.02 comes from the electrons with the atoms held, and +0.18 from the atoms' shifts, to which the vibration at 179 cm⁻¹ (54% O, 30% Na and 10% Er, by kinetic energy) gives +0.11.", "A plate's most nearly longitudinal thickness vibration has a coupling k² of up to 0.1%, with the plate's normal along (x, y, z) = (−0.24, 0.82, 0.52). Along it, the static permittivity with the cell held is 10.9, and the stiffness against stretching is 193 GPa. A shear thickness vibration's k² is up to 0.6%, with the normal along (x, y, z) = (0.40, 0.64, 0.66).", "In a film that its substrate holds in the plane, the transverse coefficient e₃₁,f, which is the charge on its faces for a stretch in the plane, is up to 0.36 C/m² in size, with the film's normal along (x, y, z) = (−0.12, 0.46, 0.88). The harvesting figure e₃₁,f²/ε is up to 1.1 GPa, with the normal along (x, y, z) = (−0.14, 0.55, 0.82), where the film's relative permittivity is 13.0.", "In size, the largest longitudinal d is 1.6 pC/N, along (x, y, z) = (−0.25, 0.78, 0.58). The largest voltage coefficient g of a plate with electrodes on its faces, which is d over the free crystal's permittivity, both along its normal, is 16.4 mV m/N, along (x, y, z) = (−0.26, 0.81, 0.52). The largest shear coefficient of any cut is 7.0 pC/N in size, with the field along c, and the shear in the plane normal to the field. The crystal isn't polar, so an equal pressure on all sides gives no polarisation."]}, "run_times": {"this_property": ["Our DFT code, r²SCAN DFPT Γ-point phonons, permittivity and Born charges with their ground state (30 atoms, 24 k-points): 9.5 min on 16 vCPUs (AMD EPYC).", "Our DFT code, r²SCAN single point with Berry-phase polarisation, 5 runs (30 atoms, 5×5×5 k-mesh): 63 s to 1.9 min each on 16 vCPUs, summing to 6.9 min.", "Together these used 4.4 vCPU-hours."]}}